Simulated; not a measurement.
{"formula": "Zr2Co3Pt", "space_group": "R-3m", "property": "relaxed structure and formation energy", "method": {"name": "r²SCAN", "program": "dft", "known_error": "On magnetic metals in our tests, it missed measured formation enthalpies by 0.08 eV per atom and volumes by 2% on average. Its competing phases and elements may have used any of our builds. Put on one zero, their energies agreed within 0.13 meV per atom in nine of ten, but about one magnetic run in fifty ended in another state."}, "notes": ["A learned potential took the relaxation's first steps, and DFT finished it. No distortion of lower symmetry was looked for, except any that an order of spins or orbitals brings, so the crystal may be unstable against one.", "The values with spin–orbit coupling rest on a further run, with no atom moved and the spins started along c. All the others leave it out.", "The hull is built from a list of measured and predicted phases of these elements, in the same method. Most of those were relaxed by a learned potential and then loosely by DFT, which in a few left the potential's cell as it was.", "In our tests the cohesive energies of 22 transition metals missed by 0.4 eV per atom on average, and a compound carries its elements' errors in proportion.", "The states at the Fermi level are averaged over about 0.1 eV.", "The formation energy is relative to ω-Zr (lower in r²SCAN than its usual form), ferromagnetic fcc Co (lower in r²SCAN than its usual form) and fcc Pt.", "Our list of phases has no other structure of this formula, so none was compared.", "r²SCAN puts the magnetic metals Cr, Fe and Co too low in energy beside many of their compounds, so one that has been made can seem unstable, most of all where that element is among its competing phases. In our tests, the formation energies of CoSb, Co₂P, Zr₂Co, HfCo₂, FeGe, FeSi and Cr₃Si lay about 0.1 to 0.2 eV per atom above measured ones, but those of Pt's alloys with Cr or Fe (CrPt₃, FePt, FePt₃ and Fe₃Pt) lay about as far below.", "r²SCAN can give a metal moments that are too large, or that the real one lacks, and can choose the wrong order."], "structure": {"cell": {"a": 4.856, "c": 13.283}, "sites": [["Zr", "6c", 0, 0, 0.3871], ["Co", "9d", 0.5, 0, 0.5], ["Pt", "3a", 0, 0, 0]], "relaxed_in": "r²SCAN", "before_relaxation": {"source": "a calculated one from the Alexandria database", "space_group": "R-3m", "cell": {"a": 4.952, "c": 12.574}, "sites": [["Zr", "6c", 0, 0, 0.3796], ["Co", "9d", 0.5, 0, 0.5], ["Pt", "3a", 0, 0, 0]]}}, "values": {"formation_energy_eV_per_atom": -0.461, "energy_above_hull_meV_per_atom": 83, "cohesive_energy_eV_per_atom": 5.67, "band_gap_eV": 0.0, "states_at_fermi_level_per_eV_per_atom": 0.8, "unenhanced_sommerfeld_coefficient_mJ_per_K2_per_mol_of_atoms": 1.89, "density_g_per_cm3": 10.18, "volume_Å3_per_atom": 15.07, "magnetic_order": "ferromagnetic", "kind_of_order_is_decided_in_this_method": true, "net_moment_μB_per_formula_unit": 3.53, "formation_energy_with_spin_orbit_eV_per_atom": -0.464, "band_gap_with_spin_orbit_eV": 0.0, "states_at_fermi_level_with_spin_orbit_per_eV_per_atom": 0.74, "dimensions_of_bonding": 3, "is_polar": false, "nearest_neighbours_Å": {"Co–Co": 2.43, "Co–Pt": 2.62, "Zr–Co": 2.85}, "neighbours": {"Zr": "9 Co (6 at 2.85 and 3 at 3.25 Å), 3 Pt at 2.89 Å and 4 Zr (1 at 3.00 and 3 at 3.15 Å)", "Co": "4 Co at 2.43 Å, 2 Pt at 2.62 Å and 6 Zr (4 at 2.85 and 2 at 3.25 Å) [icosahedron]", "Pt": "6 Co at 2.62 Å and 6 Zr at 2.89 Å [icosahedron]"}, "lowest_mixture_of_other_formulas": [{"formula": "Zr6Co23", "space_group": "Fm-3m", "share_of_atoms": 0.569, "formation_energy_eV_per_atom": -0.195, "structure_is_from": "the Materials Project"}, {"formula": "ZrPt", "space_group": "Cmcm", "share_of_atoms": 0.333, "formation_energy_eV_per_atom": -1.207, "structure_is_from": "the Materials Project"}, {"formula": "ZrCo", "space_group": "Pm-3m", "share_of_atoms": 0.098, "formation_energy_eV_per_atom": -0.318, "structure_is_from": "the Materials Project"}], "energy_above_that_mixture_meV_per_atom": 83}, "run_times": {"relaxation_and_ground_state": ["The learned potential PET-OMat, first guess at the structure, which DFT may not use (6 atoms): 6 s on 4 vCPUs (Intel Xeon).", "r²SCAN single point (6 atoms, 5×5×5 k-mesh, spin-polarised): 15 s on 4 vCPUs (Intel Xeon).", "r²SCAN relaxation, 5 runs (spin-polarised): from 7 s (6 atoms, 432 k-points, 2 steps) to 51 s (24 atoms, 128 k-points, 5 steps) on 16 vCPUs, summing to 2.6 min.", "r²SCAN single point, 6 runs: from 6 s (6 atoms, 448 k-points, light settings) to 32 s (12 atoms, 256 k-points, spin-polarised, light settings) on 4 vCPUs, summing to 97 s.", "r²SCAN single point, 9 runs (spin-polarised): from 9 s (24 atoms, 128 k-points, light settings) to 49 s (12 atoms, 500 k-points) on 16 vCPUs, summing to 4.3 min.", "r²SCAN single point with band energies (6 atoms, 1,024 k-points, bands at 278 k-points, spin-polarised): 22 s on 16 vCPUs (Intel Xeon).", "r²SCAN single point with density of states (6 atoms, 6×6×6 k-mesh, 12×12×12 k-mesh for the density of states, spin-polarised): 32 s on 4 vCPUs (Intel Xeon).", "r²SCAN+SOC single point with density of states (6 atoms, 6×6×6 k-mesh, 12×12×12 k-mesh for the density of states): 24 s on 16 vCPUs (Intel Xeon).", "Together these used 2.2 vCPU-hours."]}}